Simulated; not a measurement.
{"formula": "BaCaTiF7", "space_group": "P2_1/c", "property": "effective masses", "method": {"name": "r²SCAN+U without spin–orbit coupling or phonons, as the bare bands' conductivity masses, averaged over each edge's carriers at 300 K", "program": "The DFT code and BoltzTraP2 26.3.1"}, "notes": ["A carrier's mass is the harmonic mean over directions.", "The distance to the next band is the least at one k-point, among the states within 0.1 eV of the edge.", "A density-of-states mass is that of one band with both spins which would hold as many carriers.", "The moments are held in their order, which a real crystal may have lost at 300 K. Another order, even of nearly the same energy, can halve or double a heavy mass.", "Values are capped at 50 mₑ. A heavier mass is only rough, and the interpolation's noise can make it far too light.", "These masses can depend strongly on the U, and with the same U two codes differed by a quarter in one of our tests. Real carriers in such a crystal may hop as small polarons, which are left out.", "Coordinates of k are in the reciprocal axes of the conventional cell.", "The remaining notes are on the crystal's structure and ground state.", "In our tests on five chlorides and bromides, the gap in r²SCAN with a U was up to 1.5 eV too narrow. We have tested no fluoride, whose gap may be several eV too narrow.", "r²SCAN+U can choose the wrong magnetic order, or give one to a crystal that really has none.", "A U can give moments to a compound with one d electron that really has none, as it does the metal SrVO₃, and VO₂, whose ions really pair."], "caution": "Some of these results are doubtful; see the notes after them.", "values": {"electron_mass_mₑ": "over 50", "electron_masses_by_direction_mₑ": {"at 4° from the normal to the ab plane": "over 50", "along b": "over 50", "at 4° from a": "over 50"}, "electron_density_of_states_mass_mₑ": 28, "effective_density_of_conduction_states_at_300_K_per_cm3": 3.7e+21, "conduction_bottom_at": "zone-boundary point k = (0.5, 0.5, 0)", "distance_to_the_next_conduction_band_of_its_spin_eV": 0.0, "distance_to_the_conduction_bottom_of_the_other_spin_eV": 0.64, "hole_mass_mₑ": "over 50", "hole_masses_by_direction_mₑ": {"at 28° from a": "over 50", "along b": "over 50", "along [101]": "over 50"}, "hole_density_of_states_mass_mₑ": 20, "effective_density_of_valence_states_at_300_K_per_cm3": 2.2e+21, "valence_top_at": "zone-boundary point k = (0.5, 0, 0)", "distance_to_the_next_valence_band_of_its_spin_eV": 0.0, "distance_to_the_valence_top_of_the_other_spin_eV": "over 3"}, "structure": {"cell": {"a": 5.663, "b": 10.904, "c": 9.412, "beta": 91.87}, "sites": [["Ba", "4e", 0.223, 0.1561, 0.473], ["Ca", "4e", 0.2129, 0.5696, 0.3648], ["Ti", "4e", 0.3043, 0.6561, 0.7085], ["F", "4e", 0.0157, 0.7454, 0.7743], ["F", "4e", 0.0991, 0.5162, 0.1456], ["F", "4e", 0.1499, -0.0126, 0.1084], ["F", "4e", 0.2231, 0.7368, 0.5284], ["F", "4e", 0.4049, 0.1093, 0.8979], ["F", "4e", 0.4082, 0.5572, 0.8641], ["F", "4e", 0.4918, 0.698, 0.2765]], "relaxed_in": "r²SCAN+U (U = 1.4 eV on Ti)", "starting_structure": "a calculated one from the Materials Project"}, "ground_state": {"method": "r²SCAN+U", "program": "dft", "energy_above_hull_meV_per_atom": 25, "magnetic_order": "ferromagnetic", "kind_of_order_is_decided_in_this_method": false}, "notes_on_the_results": {"notes": ["The conduction band comes within 0.02 eV of its bottom at the zone-boundary point k = (0.5, 0, 0) too.", "Electrons, whose edge lies at the zone-boundary point k = (0.5, 0.5, 0): 150 mₑ at 4° from the normal to the ab plane, 330 along b and 340 at 4° from a, with a harmonic mean of 240. Their band comes within 0.02 eV of that edge at the zone-boundary point k = (0.5, 0, 0), where the gap counts as direct. Their density-of-states mass, that of one band with both spins which would hold as many carriers as all their valleys do, is 28.1 mₑ. Two bands of one spin meet at the edge, to within 5 meV. The other spin's edge lies about 0.64 eV higher.", "Holes, whose edge lies at the zone-boundary point k = (0.5, 0, 0): 71 mₑ at 28° from a, 91 along b and 320 along [101], with a harmonic mean of 110. Their density-of-states mass, that of one band with both spins which would hold as many carriers as all their valleys do, is 19.7 mₑ. At the edge's own wavevector, the next band of its spin lies 0.01 eV lower. Among the states within 0.1 eV of the edge, that vertical distance falls to zero. The other spin's edge lies about 3.83 eV lower.", "The remaining notes are on the crystal's structure and ground state.", "The crystal's relaxation moved far from the starting structure.", "The magnetic order is undecided, since the lowest states are too close to rank with confidence."], "on_the_method": {"known_error": "We have no test on magnets or on bands as narrow as its electrons' and holes', whose masses depend strongly on the functional and the U, and whose real carriers often hop as small polarons."}}, "run_times": {"this_property": ["r²SCAN+U single point with band energies, 5 runs (40 atoms, 64 k-points, spin-polarised): from 50 s (bands at 1 k-point) to 3.7 min (bands at 320 k-points) on 16 vCPUs (AMD EPYC), summing to 10 min.", "BoltzTraP2, band interpolation and Boltzmann transport (40 atoms, 12 bands, 38 irreducible k-points): 4 s on 4 vCPUs (AMD EPYC).", "Together these used 2.7 vCPU-hours."]}}